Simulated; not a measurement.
{"formula": "Ba(OH)2·H2O", "space_group": "Pmc2_1", "property": "effective masses", "method": {"name": "r²SCAN+rVV10 without spin–orbit coupling or phonons, as the bare bands' conductivity masses, averaged over each edge's carriers at 300 K", "program": "The DFT code and BoltzTraP2 26.3.1", "known_error": "We have no test on bands as narrow as its holes', whose masses depend strongly on the functional, and whose real carriers often hop as small polarons, while in our tests the electrons' masses of 12 semiconductors were 8% off HSE06's."}, "notes": ["The layers lie in the ac plane.", "A carrier's mass is the harmonic mean over directions.", "The distance to the next band is the least at one k-point, among the states within 0.1 eV of the edge.", "Coordinates of k are in the reciprocal axes of the conventional cell.", "The remaining notes are on the crystal's structure and ground state.", "The gap in r²SCAN+rVV10 is typically 20 to 30% too narrow, by our tests."], "values": {"electron_mass_mₑ": 0.52, "electron_masses_by_direction_mₑ": {"along c": 0.46, "along b": 0.53, "along a": 0.59}, "electron_mass_within_layers_mₑ": 0.51, "electron_density_of_states_mass_mₑ": 0.51, "effective_density_of_conduction_states_at_300_K_per_cm3": 9.1e+18, "conduction_bottom_at": "Γ", "distance_to_the_next_conduction_band_eV": 1.0, "hole_mass_mₑ": 3.2, "hole_masses_by_direction_mₑ": {"along a": 2.0, "along c": 2.6, "along b": 20}, "hole_mass_within_layers_mₑ": 2.2, "hole_density_of_states_mass_mₑ": 6.1, "effective_density_of_valence_states_at_300_K_per_cm3": 3.8e+20, "valence_top_at": "zone-boundary point k = (0.5, 0.5, 0)", "distance_to_the_next_valence_band_eV": 0.02}, "structure": {"cell": {"a": 3.914, "b": 6.259, "c": 6.77}, "sites": [["Ba", "2a", 0, 0.1503, 0], ["O", "2a", 0, 0.2925, 0.3934], ["O", "2b", 0.5, 0.0613, 0.7176], ["O", "2b", 0.5, 0.4717, 0.0336], ["H", "2b", 0.5, 0.1916, 0.6407], ["H", "2b", 0.5, 0.4843, 0.1759], ["H", "4c", 0.2004, 0.3732, 0.448]], "relaxed_in": "r²SCAN+rVV10", "starting_structure": "a calculated one from the Materials Project"}, "ground_state": {"method": "r²SCAN+rVV10", "program": "dft", "energy_above_hull_meV_per_atom": 0, "magnetic_order": "none"}, "run_times": {"this_property": ["r²SCAN+rVV10 single point with band energies, 5 runs (16 atoms, 54 k-points): from 5 s (bands at 69 k-points) to 13 s (bands at 320 k-points) on 16 vCPUs (AMD EPYC), summing to 50 s.", "r²SCAN+rVV10 single point with band energies (16 atoms, 54 k-points, bands at 44 k-points): 16 s on 4 vCPUs (AMD EPYC).", "BoltzTraP2, band interpolation and Boltzmann transport (16 atoms, 6 bands, 615 irreducible k-points): 25 s on 4 vCPUs (Intel Xeon).", "Together these used 16 vCPU-minutes."]}}